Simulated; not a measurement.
{"formula": "Mn3O(PO4)3", "space_group": "P2_1/m", "property": "plasma frequency and Fermi velocity", "method": {"name": "r²SCAN+U (U = 1.7 eV on Mn)", "program": "The DFT code and BoltzTraP2 26.3.1", "known_error": "In our tests on 28 metals, its plasma frequencies missed the measured ones by 13% in the median and were mostly too high, most of all in the magnets Fe and FeSn, at 1.7 and 2.6 times the measured."}, "notes": ["BoltzTraP2 interpolated the bands from 355 irreducible k-points. The sums over the Fermi surface are at 300 K, without spin–orbit coupling. The plasma frequency is Drude's, unscreened. All electrons are taken to have one mean free path λ, which isn't calculated. Correlations that make electrons heavier are left out.", "These figures depend on the U, and this method can leave a real Mott insulator metallic.", "These are the figures of the magnetic order that is given, and can change much with that order.", "The remaining notes are on the crystal's structure and ground state.", "r²SCAN+U can choose the wrong magnetic order, or give one to a crystal that really has none."], "caution": "Some of these results are doubtful; see the notes after them.", "values": {"plasma_frequency_eV": 0.22, "rms_fermi_velocity_1e5_m_per_s": 0.6, "resistivity_times_mean_free_path_1e-16_ohm_m2": 722, "lowest_plasma_frequency_eV": 0.12, "highest_plasma_frequency_eV": 0.31, "resistivity_times_mean_free_path_along_best_axis_1e-16_ohm_m2": 384, "resistivity_times_mean_free_path_along_worst_axis_1e-16_ohm_m2": null, "spin_polarisation_of_current_percent": 100}, "structure": {"cell": {"a": 7.281, "b": 6.099, "c": 10.342, "beta": 100.28}, "sites": [["Mn", "2a", 0, 0, 0], ["Mn", "2e", 0.237, 0.25, 0.5493], ["Mn", "2e", 0.6261, 0.25, 0.8073], ["P", "2e", 0.2713, 0.25, 0.2273], ["P", "2e", 0.3041, 0.25, 0.8841], ["P", "2e", 0.7835, 0.25, 0.5299], ["O", "2e", 0.0827, 0.25, 0.1165], ["O", "2e", 0.2103, 0.25, 0.3581], ["O", "2e", 0.3513, 0.25, 0.7427], ["O", "2e", 0.5075, 0.25, 0.9579], ["O", "2e", 0.6518, 0.25, 0.6322], ["O", "2e", 0.8746, 0.25, 0.9026], ["O", "2e", 0.9851, 0.25, 0.5987], ["O", "4f", 0.1967, 0.0432, 0.9094], ["O", "4f", 0.2693, 0.5515, 0.5605], ["O", "4f", 0.3797, 0.053, 0.1935]], "relaxed_in": "r²SCAN+U (U = 1.7 eV on Mn)", "starting_structure": "a calculated one from the Materials Project"}, "ground_state": {"method": "r²SCAN+U", "program": "dft", "energy_above_hull_meV_per_atom": 61, "magnetic_order": "ferromagnetic", "kind_of_order_is_decided_in_this_method": false}, "notes_on_the_results": {"notes": ["The plasma frequency is 0.31 eV along b, 0.17 at 5° from a and 0.12 at 5° from the normal to the ab plane, with a root mean square of 0.22.", "The resistivity times λ is 384 × 10⁻¹⁶ Ω m² along b, 977 at 3° from the normal to the bc plane and 1900 at 3° from c, with a harmonic mean of 722. A product of over 999 isn't given as a value, since it is only rough, and the k-mesh's noise can make it far too low.", "The mean plasma frequency is 0.22 eV for the majority spin and 0.00 eV for the minority spin, which add in squares. In these sums the two spins have 0.06 and 0.00 states per eV and atom. With one relaxation time, the current's spin polarisation is 100%, in favour of the majority spin.", "A plasma frequency under 0.2 eV may be mostly the k-mesh's noise.", "In this method it has few carriers, whose number rests on a slight overlap of the bands, so these figures are only rough.", "The remaining notes are on the crystal's structure and ground state.", "The magnetic order is undecided, since the lowest states are too close to rank with confidence.", "The crystal comes out as a metal with its U, which suits insulators: a U favours moments, and an order of charges or orbitals that would open a gap can be missed."]}, "run_times": {"this_property": ["r²SCAN+U single point with band energies, 8 runs (38 atoms, 192 k-points, spin-polarised): from 79 s (bands at 55 k-points) to 2.5 min (bands at 160 k-points) on 16 vCPUs (AMD EPYC), summing to 17 min.", "BoltzTraP2, band interpolation and Boltzmann transport, 3 runs (38 atoms, 8 bands): from 3 s (55 irreducible k-points) to 4 s (355 irreducible k-points) on 4 vCPUs (AMD EPYC), summing to 11 s.", "Together these used 4.5 vCPU-hours."]}}